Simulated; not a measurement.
{"formula": "TaCoNi4", "space_group": "P6/mmm", "property": "magnetocrystalline anisotropy and orbital moments", "method": {"name": "r²SCAN with spin–orbit coupling, in the projected form, by second variation, summed by tetrahedra", "program": "dft", "known_error": "On 20 ferromagnetic metals in our tests, given their measured structures and orders, it had the measured easy direction for 16 and the anisotropy constant within a factor of two for 10, but another order can reverse its sign. r²SCAN has no unique form for spins that can tilt. On 60 random magnets with small cells, in the DFT code but with smearing, older PAW data and coarser k-meshes, the spin–orbit part in its multicollinear form, which we trust less, differed from the projected form's by a median of 21%, and had the other sign for 6. In the projected form, second variation came within 10% of self-consistent runs for 56 of the 58 of those that had both."}, "notes": ["With so heavy an element, second variation can be a third off a self-consistent result.", "The anisotropy is for 0 K, and includes the dipolar energy. We haven't tested the orbital moments against measurements.", "The remaining notes are on the crystal's structure and ground state.", "r²SCAN puts the magnetic metals Cr, Fe and Co too low in energy beside many of their compounds, so one that has been made can seem unstable, most of all where that element is among its competing phases.", "r²SCAN can give a metal moments that are too large, or that the real one lacks, and can choose the wrong order."], "caution": "The crystal's structure or ground state is in some doubt; see the notes after the results.", "values": {"anisotropy_constant_MJ_per_m3": -1.07, "anisotropy_energy_meV_per_magnetic_atom": -0.46, "easy_plane_at_right_angles_to": "c", "direction_is_clear_of_the_k_point_error": true, "field_that_turns_it_out_of_the_plane_T": 13, "spin_magnetisation_T": 0.21, "orbital_moments_μB": {"spins along c": {"Ta": -0.007, "Co": 0.028, "Ni": 0.003}, "spins along a": {"Ta": -0.007, "Co": 0.058, "Ni": 0.002}}}, "structure": {"cell": {"a": 4.008, "c": 4.965}, "sites": [["Ta", "1a", 0, 0, 0], ["Co", "1b", 0, 0, 0.5], ["Ni", "4h", "1/3", "2/3", 0.263]], "relaxed_in": "r²SCAN", "starting_structure": "a calculated one from the Alexandria database"}, "ground_state": {"method": "r²SCAN", "program": "dft", "energy_above_hull_meV_per_atom": 139, "magnetic_order": "ferromagnetic", "kind_of_order_is_decided_in_this_method": false}, "notes_on_the_results": {"notes": ["Spin–orbit coupling is added to the collinear state by second variation. In r²SCAN the spin moments within atomic spheres are Ta −0.16, Co 1.22, Ni 0.14 μB.", "The spins lie in the plane at right angles to c. Along c they cost 0.46 meV per magnetic atom more, so K = −1.07 MJ/m³, to within about 0.06 from the k-points and how they are summed.", "In meV per magnetic atom, the energy along a less that along c is made of −0.400 from spin–orbit coupling in second variation with smearing, −0.051 from removing the smearing and −0.010 from the dipolar fields between the atoms (without a sample's shape). Half the change in each element's spin–orbit energy is Ta −0.329, Co −0.131, Ni +0.051. That splits what two elements cause together equally between them, and would add up to the first part if second order were exact.", "Orbital moments are means over a site's atoms, projected on orthogonalised (Löwdin) atomic orbitals, in second variation, and positive where parallel to the atom's spin.", "As a magnet it has no easy axis, and so no magnetic hardness.", "The dipolar part is summed over the spin density of the run without spin–orbit coupling. It leaves out each atom's field on itself, taking an atom to be all the points that lie nearest to it.", "In its projected form, r²SCAN sees the spin density only along the direction that is being tested, so a tilt of the spins away from that direction has no exchange field.", "The finest k-mesh has 5,184 points. The directions' energies are summed on it by tetrahedra, which have no smearing but converge more slowly with the k-mesh. The density, the spin and orbital moments and the elements' shares have a Gaussian smearing of 0.1 eV. The PAW data and the cutoff, of 561 eV, are the defaults of the DFT code.", "The remaining notes are on the crystal's structure and ground state.", "The magnetic order is undecided, since the lowest states are too close to rank with confidence."]}, "run_times": {"this_property": ["r²SCAN single point (6 atoms, 648 k-points, spin-polarised): 12 s on 4 vCPUs (Intel Xeon).", "NumPy and SciPy, dipolar sum over the spin density: 2 s on 4 vCPUs (Intel Xeon).", "r²SCAN single point with force-theorem magnetic anisotropy, continued from the converged state (6 atoms, 648 k-points, 5,184-point k-mesh for the non-self-consistent bands, spin-polarised): 85 s on 4 vCPUs (Intel Xeon).", "Together these used 6.6 vCPU-minutes."]}}